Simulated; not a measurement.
{"formula": "CsLiSO4", "space_group": "P2_1/c", "property": "large polarons", "method": {"name": "r²SCAN, by Fröhlich's model and Feynman's solution of it, from the band masses, the Born charges and the vibrations at Γ", "program": "dft", "known_error": "In our tests on six simple semiconductors and halides, the electrons' coupling lay within 20% of the value that follows from measurements in five (listed by Devreese, arXiv:cond-mat/0004497) and was half of it in CuCl (whose measured phonon we took from memory), and holes, edges of d or f bands and compounds of Pb, Bi or Po weren't tested."}, "notes": ["Masses are in electron masses, at the polar phonons' energy from each band edge, and α is the Fröhlich coupling. The model leaves out short-range forces, which can trap a carrier whatever its α.", "Here k is in the reciprocal vectors of the cell that is given.", "The remaining notes are on the crystal's structure and ground state.", "The gap in r²SCAN is typically 20 to 30% too narrow, by our tests."], "caution": "Some of these results are doubtful; see the notes after them.", "structure": {"cell": {"a": 5.44, "b": 8.904, "c": 10.833, "beta": 119.86}, "sites": [["Cs", "4e", 0.0358, -0.0012, 0.2801], ["Li", "4e", 0.3381, 0.6781, 0.5846], ["S", "4e", 0.3271, 0.2013, 0.0815], ["O", "4e", 0.0362, 0.2532, 0.9788], ["O", "4e", 0.3359, 0.0358, 0.0862], ["O", "4e", 0.4087, 0.2392, 0.7243], ["O", "4e", 0.4742, 0.7415, 0.964]], "relaxed_in": "r²SCAN", "starting_structure": "a calculated one from the Materials Project"}, "values": {"electron_frohlich_coupling": 4.76, "electron_polaron_binding_meV": 162, "electron_polaron_mass_m_e": 1.8, "hole_frohlich_coupling": null, "hole_polaron_binding_meV": null, "hole_polaron_mass_m_e": null, "mean_longitudinal_polar_phonon_meV": 32}, "ground_state": {"method": "r²SCAN", "program": "dft", "energy_above_hull_meV_per_atom": 0, "magnetic_order": "none"}, "notes_on_the_results": {"notes": ["ε∞ is 2.32 and ε₀ is 6.51, and 1/ε∞ − 1/ε₀, as a mean over directions, is 0.276. The longitudinal polar modes that screen most lie between 10 and 146 meV. One mean stands for them only roughly.", "Electrons, at Γ: the conductivity mass is 0.53, and α uses ⟨√m⟩² = 0.53. Summed over the polar modes, α is 4.76, and with a mean phonon of 32 meV the length √(ħ/2mω) is 15.0 Å. The polaron is bound by 162 meV, and its mass is 1.8.", "Holes, at the zone-boundary point k = (0.5, 0, 0): the conductivity mass is 10, and α uses ⟨√m⟩² = 12. Summed over the polar modes, α is 22.09, and with a mean phonon of 32 meV the length √(ħ/2mω) is 3.2 Å. The polaron is bound by 1760 meV, and its mass is 73000. With the band's anisotropy, the coupling is taken to add to the polaron's mass as α = 25.12 would in a round band. By direction and band, the masses run from about 6.1 to 23 or more, so one mass stands for them only roughly. The polaron's binding and mass are unsure, since so strongly coupled a carrier may well trap itself and hop, which a large polaron's model doesn't describe. None of these numbers for the holes counts as a value, since in r²SCAN another valley at Γ, or a flat stretch of the band, lies within 0.05 eV of their edge, and the model leaves that out."]}, "run_times": {"this_property": ["r²SCAN DFPT Γ-point phonons, permittivity and Born charges with their ground state (28 atoms, 24 k-points, further k-points of its own for the field's response): 1.9 min on 16 vCPUs (Intel Xeon).", "r²SCAN single point with band energies, 2 runs (28 atoms, 24 k-points, bands at 105 k-points): 40 s each on 16 vCPUs (Intel Xeon).", "r²SCAN single point with band energies, 2 runs (28 atoms, 24 k-points, bands at 5 k-points): 20 s each on 4 vCPUs (Intel Xeon).", "Together these used 54 vCPU-minutes."]}}